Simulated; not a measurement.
{"formula": "MgVO2", "space_group": "R-3m", "property": "surface energy and band edges", "of": {"face": "(1 0 -1 7)", "terminations": ["Mg, with O at 0.37 Å beneath it as cut", "O, with V at 0.46 Å beneath it as cut"]}, "method": {"name": "r²SCAN+U (U = 1 eV on V) on a slab, with HSE06 for the band edges that are marked so", "program": "dft"}, "notes": ["The cut breaks 21.3 Mg–O (2.07 to 2.11 Å) and 8.5 V–O (2.17 Å) bonds per nm², for the two new faces together.", "The slab's two sides differ, so its energy and stress are their means, and any pair of numbers is in the order of the terminations.", "With a U, the d or f electrons at a face may have several states, and no other was sought.", "The slab is bare and stoichiometric. A learned potential (PET-OMat) chose its cut and starting positions, from which r²SCAN+U relaxed it, with its middle held.", "The remaining notes are on the crystal's structure and ground state.", "In our tests on oxides, the gap in r²SCAN with a U missed measured ones by 0.5 eV on average, and was about as often too wide as too narrow.", "r²SCAN+U can choose the wrong magnetic order, or give one to a crystal that really has none."], "caution": "Some of these results are doubtful; see the notes after them.", "structure": {"cell": {"a": 2.988, "c": 14.989}, "sites": [["Mg", "3a", 0, 0, 0], ["V", "3b", 0, 0, 0.5], ["O", "6c", 0, 0, 0.2542]], "relaxed_in": "r²SCAN+U (U = 1 eV on V)", "starting_structure": "a calculated one from the Open Quantum Materials Database", "slab": {"atoms": 96, "thickness_A": 19.8, "surface_cell": {"a": 5.95, "b": 8.01, "gamma": 100.7}}}, "values": {"mean_surface_energy_J_per_m2": null, "ionisation_energy_eV": null, "electron_affinity_eV": null}, "ground_state": {"method": "r²SCAN+U", "program": "dft", "energy_above_hull_meV_per_atom": 0, "magnetic_order": "antiferromagnetic"}, "notes_on_the_results": {"notes": ["The slab, or the cell that it's set against, may not have kept the crystal's state of spins and orbitals, since the slab has under a quarter of that cell's gap. So its figures are unreliable, and none is given as a value.", "The remaining notes are on the crystal's structure and ground state.", "The lowest calculated mixture of competing phases rests on the fitted energy of V, with which that metal's compounds are usually off by 0.1 eV for each of its atoms, and seldom by over 0.3. Alloys and other metal-rich compounds of V are left out in r²SCAN+U, and one of them might lower the mixture.", "A non-collinear magnetic order, of which none was calculated, is likely to be lower.", "In its magnetic order, a distortion strains the crystal by up to 0.5% and shifts atoms by up to 0.05 Å, which is averaged out in the structure that is given."], "on_the_method": {"known_error": "None applies, since it gives no value."}}, "run_times": {"this_property": ["The learned potential PET-OMat, first guess at the structure, which DFT may not use (16 atoms): 9 s on 4 vCPUs (AMD EPYC).", "The learned potential PET-OMat, screening and relaxations of candidate slabs, 5 runs: from 9 s (at most 96 atoms) to 4.5 min (at most 96 atoms, 7 faces) on 16 vCPUs (AMD EPYC), summing to 9.7 min.", "r²SCAN+U relaxation in a fixed cell, 8 runs (spin-polarised, cell with vacuum): from 65 s (80 atoms, 6 k-points, 7 steps) to 8.1 min (208 atoms, 4 k-points, 3 steps) on 16 vCPUs (AMD EPYC), summing to 34 min.", "r²SCAN+U single point, 17 runs (spin-polarised): from 10 s (16 atoms, 96 k-points) to 9.2 min (208 atoms, 9 k-points, cell with vacuum) on 16 vCPUs (AMD EPYC), summing to 45 min.", "r²SCAN+U single point with band energies, 4 runs (spin-polarised, cell with vacuum): from 4.7 min (128 atoms, 15 k-points, bands at 17 k-points) to 15 min (208 atoms, 9 k-points, bands at 14 k-points) on 16 vCPUs (AMD EPYC), summing to 38 min.", "r²SCAN+U single point with band energies (16 atoms, 48 k-points, bands at 1 k-point, spin-polarised): 12 s on 4 vCPUs (AMD EPYC).", "HSE06 single point with band energies (16 atoms, 48 k-points, bands at 1 k-point, spin-polarised): 36 s on 16 vCPUs (AMD EPYC).", "HSE06 single point (80 atoms, 6 k-points, spin-polarised, cell with vacuum): 83 min on 32 vCPUs (AMD EPYC).", "HSE06 single point, 2 runs (64 atoms, 6 k-points, spin-polarised, cell with vacuum): 69 to 81 min each on 16 vCPUs (AMD EPYC).", "HSE06 single point, out of memory (144 atoms, 4 k-points, spin-polarised, cell with vacuum): 70 s on 16 vCPUs (AMD EPYC).", "Together these used 119 vCPU-hours.", "These runs were for 4 cuts of its faces together."]}}